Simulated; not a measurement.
{"series": "A free film of polar orthorhombic (Pca2₁) ZrO2 with (001) faces, 6 layers of cations thick, bare", "what_changes": "the strain", "about": "These values are gathered from the members' own records, and the series may have further members that aren't given here. A pair of members is compared in the methods that have both. The methods disagree on it if two put it in opposite orders, each by more than any stated margin, and it's otherwise too close to tell if one is within that margin. Signs are counted likewise. A percentage is null where the mean size is within the margin. Agreement between methods doesn't show that they're right.", "quantities": [{"quantity": "the film's energy over the compound's usual crystal, in meV per cation", "methods_and_checks": ["Single points, in VASP unless another code is named, on r²SCAN+rVV10 structures that the learned potential PET-MAD searched, at 0 K with static nuclei. One-shot HSE06 is HSE06's energy and levels on r²SCAN+rVV10's orbitals, without self-consistency. r²SCAN+rVV10's bare surface energies, as means over Wulff shapes, against 17 measured on oxides, nearly all by calorimetry on powders: 28% off on average (our mark is 25%), and 7 are too large in size; the changes between them are 79% off (mark 50%), and 37 of 49 go the right way. This missed our marks. The measurements disagree too: monoclinic ZrO2 has 3.45 J/m² by its heat of solution (Radha et al., 2009), and 1.93 by that of adsorbing water (Drazin and Castro, 2015). r²SCAN+rVV10's shifts of the outer atoms, against 18 from diffraction on TiO2, Al2O3, MgO and ZnO: 64% off on average (our mark is 40%), and 12 are too large in size; 16 of 18 have the right sign. This missed our marks. A search with twice the effort, from another seed, found a lower form, by over 0.02 J/m², in 0 of 40 bare films that keep their phase. The largest gain was 0.00 J/m², or 0% of their mean surface energy. The records give the forms so found, but a film with no such start may have missed as much."], "members": [{"member": "at -3% biaxial strain", "note": "It has left its phase, as it was cut, and its middle fits the tetragonal (P4₂/nmc) crystal.", "r²SCAN+rVV10": 534.2, "r²SCAN": 487.9, "PBEsol": 463.2, "LDA": 502.9, "one-shot HSE06": 461.2, "HSE06": 461.2}, {"member": "at -1.5% biaxial strain", "note": "It has left its phase, as it was cut.", "r²SCAN+rVV10": 507.8, "r²SCAN": 446.3, "PBEsol": 425.7, "LDA": 487.7, "one-shot HSE06": 409.5, "HSE06": 409.9}, {"member": "at its crystal's own lattice", "note": "It has left its phase, as it was cut, and its middle fits the monoclinic (P2₁/c) crystal.", "r²SCAN+rVV10": 512.9, "r²SCAN": 446.0, "PBEsol": 433.6, "LDA": 511.4, "one-shot HSE06": 416.8, "HSE06": 416.9}, {"member": "at +1.5% biaxial strain", "note": "It has left its phase, as it was cut, and its middle fits the monoclinic (P2₁/c) crystal.", "r²SCAN+rVV10": 551.5, "r²SCAN": 479.6, "PBEsol": 472.5, "LDA": 564.9, "one-shot HSE06": 457.0, "HSE06": 456.7}, {"member": "at +3% biaxial strain", "note": "It has left its phase, as it was cut, and its middle fits the monoclinic (P2₁/c) crystal.", "r²SCAN+rVV10": 574.4, "r²SCAN": 505.2, "PBEsol": 475.7, "LDA": 554.6, "one-shot HSE06": 481.9, "HSE06": 481.1}, {"member": "with its lattice free", "note": "It has left its phase, as it was cut. DFT relaxed no start in that phase.", "r²SCAN+rVV10": 373.9, "r²SCAN": 311.8, "PBEsol": 291.5, "LDA": 359.9, "one-shot HSE06": 273.6, "HSE06": 273.9}], "agreement": {"margin": 3.0, "all methods": {"on_each_member's_sign": {"agree": 6, "disagree": 0}, "on_each_pair's_order": {"agree": 11, "disagree": 3, "too_close_to_tell": 1}}, "r²SCAN against r²SCAN+rVV10": {"on_each_member's_sign": {"agree": 6, "disagree": 0}, "on_each_pair's_order": {"agree": 13, "disagree": 1, "too_close_to_tell": 1}, "mean_difference": -63.0, "mean_absolute_difference_as_percent_of_the_mean_size": 12.4, "mean_absolute_difference_in_changes_between_members_as_percent_of_their_mean_size": 13.5}, "PBEsol against r²SCAN+rVV10": {"on_each_member's_sign": {"agree": 6, "disagree": 0}, "on_each_pair's_order": {"agree": 15, "disagree": 0}, "mean_difference": -82.1, "mean_absolute_difference_as_percent_of_the_mean_size": 16.1, "mean_absolute_difference_in_changes_between_members_as_percent_of_their_mean_size": 13.1}, "LDA against r²SCAN+rVV10": {"on_each_member's_sign": {"agree": 6, "disagree": 0}, "on_each_pair's_order": {"agree": 13, "disagree": 2}, "mean_difference": -12.2, "mean_absolute_difference_as_percent_of_the_mean_size": 3.3, "mean_absolute_difference_in_changes_between_members_as_percent_of_their_mean_size": 24.7}, "one-shot HSE06 against r²SCAN+rVV10": {"on_each_member's_sign": {"agree": 6, "disagree": 0}, "on_each_pair's_order": {"agree": 14, "disagree": 1}, "mean_difference": -92.5, "mean_absolute_difference_as_percent_of_the_mean_size": 18.2, "mean_absolute_difference_in_changes_between_members_as_percent_of_their_mean_size": 13.5}, "HSE06 against r²SCAN+rVV10": {"on_each_member's_sign": {"agree": 6, "disagree": 0}, "on_each_pair's_order": {"agree": 14, "disagree": 1}, "mean_difference": -92.5, "mean_absolute_difference_as_percent_of_the_mean_size": 18.2, "mean_absolute_difference_in_changes_between_members_as_percent_of_their_mean_size": 13.0}}}, {"quantity": "the film's gap, in eV", "methods_and_checks": ["Single points, in VASP unless another code is named, on r²SCAN+rVV10 structures that the learned potential PET-MAD searched, at 0 K with static nuclei. One-shot HSE06 is HSE06's energy and levels on r²SCAN+rVV10's orbitals, without self-consistency. The crystals' ionisation energies in HSE06, one-shot or self-consistent, against 9 from photoemission on oxides and GaN: 7% off on average (our mark is 10%), and 3 are too large in size; the changes between them are 71% off (mark 50%), and 24 of 27 go the right way. This missed our marks. A search with twice the effort, from another seed, found a lower form, by over 0.02 J/m², in 0 of 40 bare films that keep their phase. The largest gain was 0.00 J/m², or 0% of their mean surface energy. The records give the forms so found, but a film with no such start may have missed as much. One-shot gaps are wider than self-consistent ones by 10% in TiO2, 32% in CeO2, and within 5% of them in our other compounds that had both."], "members": [{"member": "at -3% biaxial strain", "note": "It has left its phase, as it was cut, and its middle fits the tetragonal (P4₂/nmc) crystal.", "r²SCAN+rVV10": 4.07, "one-shot HSE06": 5.29, "HSE06": 5.17}, {"member": "at -1.5% biaxial strain", "note": "It has left its phase, as it was cut.", "r²SCAN+rVV10": 4.06, "one-shot HSE06": 5.25, "HSE06": 5.14}, {"member": "at its crystal's own lattice", "note": "It has left its phase, as it was cut, and its middle fits the monoclinic (P2₁/c) crystal.", "r²SCAN+rVV10": 3.98, "one-shot HSE06": 5.18, "HSE06": 5.06}, {"member": "at +1.5% biaxial strain", "note": "It has left its phase, as it was cut, and its middle fits the monoclinic (P2₁/c) crystal.", "r²SCAN+rVV10": 3.91, "one-shot HSE06": 5.11, "HSE06": 4.99}, {"member": "at +3% biaxial strain", "note": "It has left its phase, as it was cut, and its middle fits the monoclinic (P2₁/c) crystal.", "r²SCAN+rVV10": 3.95, "one-shot HSE06": 5.11, "HSE06": 4.99}, {"member": "with its lattice free", "note": "It has left its phase, as it was cut. DFT relaxed no start in that phase.", "r²SCAN+rVV10": 4.61, "one-shot HSE06": 5.86, "HSE06": 5.74}], "agreement": {"margin": 0.05, "all methods": {"on_each_member's_sign": {"agree": 6, "disagree": 0}, "on_each_pair's_order": {"agree": 12, "disagree": 0, "too_close_to_tell": 3}}, "one-shot HSE06 against r²SCAN+rVV10": {"on_each_member's_sign": {"agree": 6, "disagree": 0}, "on_each_pair's_order": {"agree": 12, "disagree": 0, "too_close_to_tell": 3}, "mean_difference": 1.2, "mean_absolute_difference_as_percent_of_the_mean_size": 29.4, "mean_absolute_difference_in_changes_between_members_as_percent_of_their_mean_size": 13.7}, "HSE06 against r²SCAN+rVV10": {"on_each_member's_sign": {"agree": 6, "disagree": 0}, "on_each_pair's_order": {"agree": 12, "disagree": 0, "too_close_to_tell": 3}, "mean_difference": 1.08, "mean_absolute_difference_as_percent_of_the_mean_size": 26.5, "mean_absolute_difference_in_changes_between_members_as_percent_of_their_mean_size": 12.9}}}, {"quantity": "the vacuum's level beside the polarisation's negative face, over that beside its positive one, in eV", "methods_and_checks": ["Single points, in VASP unless another code is named, on r²SCAN+rVV10 structures that the learned potential PET-MAD searched, at 0 K with static nuclei. One-shot HSE06 is HSE06's energy and levels on r²SCAN+rVV10's orbitals, without self-consistency. It hasn't been checked against measurements. A search with twice the effort, from another seed, found a lower form, by over 0.02 J/m², in 0 of 40 bare films that keep their phase. The largest gain was 0.00 J/m², or 0% of their mean surface energy. The records give the forms so found, but a film with no such start may have missed as much."], "members": [{"member": "at -3% biaxial strain", "note": "It has left its phase, as it was cut, and its middle fits the tetragonal (P4₂/nmc) crystal.", "r²SCAN+rVV10": 0.0, "r²SCAN": 0.0, "PBEsol": 0.0, "LDA": 0.0}, {"member": "at -1.5% biaxial strain", "note": "It has left its phase, as it was cut.", "r²SCAN+rVV10": 0.0, "r²SCAN": 0.0, "PBEsol": 0.0, "LDA": 0.0}, {"member": "at its crystal's own lattice", "note": "It has left its phase, as it was cut, and its middle fits the monoclinic (P2₁/c) crystal.", "r²SCAN+rVV10": 0.0, "r²SCAN": 0.0, "PBEsol": 0.0, "LDA": 0.0}, {"member": "at +1.5% biaxial strain", "note": "It has left its phase, as it was cut, and its middle fits the monoclinic (P2₁/c) crystal.", "r²SCAN+rVV10": 0.0, "r²SCAN": 0.0, "PBEsol": 0.0, "LDA": 0.0}, {"member": "at +3% biaxial strain", "note": "It has left its phase, as it was cut, and its middle fits the monoclinic (P2₁/c) crystal.", "r²SCAN+rVV10": 0.01, "r²SCAN": 0.01, "PBEsol": 0.01, "LDA": 0.01}, {"member": "with its lattice free", "note": "It has left its phase, as it was cut. DFT relaxed no start in that phase.", "r²SCAN+rVV10": -0.01, "r²SCAN": -0.01, "PBEsol": -0.01, "LDA": -0.01}], "agreement": {"margin": 0.05, "all methods": {"on_each_member's_sign": {"agree": 0, "disagree": 0, "too_close_to_tell": 6}, "on_each_pair's_order": {"agree": 0, "disagree": 0, "too_close_to_tell": 15}}, "r²SCAN against r²SCAN+rVV10": {"on_each_member's_sign": {"agree": 0, "disagree": 0, "too_close_to_tell": 6}, "on_each_pair's_order": {"agree": 0, "disagree": 0, "too_close_to_tell": 15}, "mean_difference": 0.0, "mean_absolute_difference_as_percent_of_the_mean_size": null, "mean_absolute_difference_in_changes_between_members_as_percent_of_their_mean_size": null}, "PBEsol against r²SCAN+rVV10": {"on_each_member's_sign": {"agree": 0, "disagree": 0, "too_close_to_tell": 6}, "on_each_pair's_order": {"agree": 0, "disagree": 0, "too_close_to_tell": 15}, "mean_difference": 0.0, "mean_absolute_difference_as_percent_of_the_mean_size": null, "mean_absolute_difference_in_changes_between_members_as_percent_of_their_mean_size": null}, "LDA against r²SCAN+rVV10": {"on_each_member's_sign": {"agree": 0, "disagree": 0, "too_close_to_tell": 6}, "on_each_pair's_order": {"agree": 0, "disagree": 0, "too_close_to_tell": 15}, "mean_difference": 0.0, "mean_absolute_difference_as_percent_of_the_mean_size": null, "mean_absolute_difference_in_changes_between_members_as_percent_of_their_mean_size": null}}}]}